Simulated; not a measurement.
{"formula": "Y2Ni16Al", "space_group": "R3m", "property": "electric field gradients and quadrupole couplings", "method": {"name": "r²SCAN", "program": "our DFT code", "known_error": "In our tests on 74 crystals, none a known magnet or with a U, 83 quadrupole couplings lay typically 10% from the measured ones, but small ones can be far off, and in four salts with nearly degenerate d orbitals Fe's Mössbauer splittings were mostly 1.6 to 3 times too large."}, "notes": ["The gradients are for atoms at rest. Vzz is the tensor's principal value of largest size. A coupling is the size of eQVzz/h, for the isotope's tabulated quadrupole moment Q (Stone, IAEA, INDC(NDS)-0833, 2021). A site's number counts its element's sites in the structure's order.", "The gradients are those of the magnetic state, whose order, uneven filling of the orbitals or slight distortion can give a site a gradient or an asymmetry that the structure's symmetry forbids. Where it makes a site's atoms differ, the largest is given. An NQR line leaves out the hyperfine field of that order, which would split it.", "The remaining notes are on the crystal's structure and ground state.", "r²SCAN can give a metal moments that are too large, or that the real one lacks, and can choose the wrong order."], "caution": "Some of these results are doubtful; see the notes after them.", "structure": {"cell": {"a": 8.219, "c": 12.031}, "sites": [["Y", "3a", 0, 0, 0], ["Y", "3a", 0, 0, 0.3126], ["Ni", "3a", 0, 0, 0.552], ["Ni", "9b", 0.1654, 0.8346, 0.8309], ["Ni", "9b", 0.1675, 0.8325, 0.1423], ["Ni", "9b", 0.1677, 0.8323, 0.4873], ["Ni", "18c", -0.0002, 0.2957, 0.653], ["Al", "3a", 0, 0, 0.7436]], "relaxed_in": "r²SCAN", "starting_structure": "a calculated one from the Alexandria database"}, "values": {"sites": {"Y1": {"Vzz_1e21_V_per_m2": 4.71, "asymmetry": 0.0}, "Y2": {"Vzz_1e21_V_per_m2": 3.89, "asymmetry": 0.0}, "Ni1": {"Vzz_1e21_V_per_m2": 1.49, "asymmetry": 0.0, "isotope": "61Ni", "quadrupole_coupling_size_MHz": 5.83, "highest_NQR_line_MHz": 2.92}, "Ni2": {"Vzz_1e21_V_per_m2": -1.58, "asymmetry": 0.81, "isotope": "61Ni", "quadrupole_coupling_size_MHz": 6.17, "highest_NQR_line_MHz": 3.41}, "Ni3": {"Vzz_1e21_V_per_m2": -1.35, "asymmetry": 0.72, "isotope": "61Ni", "quadrupole_coupling_size_MHz": 5.3, "highest_NQR_line_MHz": 2.87}, "Ni4": {"Vzz_1e21_V_per_m2": 0.64, "asymmetry": 0.23, "isotope": "61Ni", "quadrupole_coupling_size_MHz": 2.52, "highest_NQR_line_MHz": 1.27}, "Ni5": {"Vzz_1e21_V_per_m2": -0.7, "asymmetry": 0.88, "isotope": "61Ni", "quadrupole_coupling_size_MHz": 2.75, "highest_NQR_line_MHz": 1.54}, "Al": {"Vzz_1e21_V_per_m2": 0.1, "asymmetry": 0.0, "Vzz_axis": "along c (towards a neighbouring Ni)", "isotope": "27Al", "quadrupole_coupling_size_MHz": 0.355, "highest_NQR_line_MHz": 0.107}}}, "ground_state": {"method": "r²SCAN", "program": "our DFT code", "energy_above_hull_meV_per_atom": 31, "magnetic_order": "ferromagnetic"}, "notes_on_the_results": {"notes": ["By Löwdin's projections, Al's p orbital along the axis of Vzz holds 0.84 electrons, and the two across it 0.89 each on average. These counts move charge from anions to cations, so they compare only between sites with like neighbours, and to about 0.03 electron. In our tests an imbalance of under 0.2 electron followed the gradient poorly.", "The gradient at Ni1, Ni2, Ni3, Ni4 and Ni5 is less sure than the known error says. In our repeats of gradients over 0.3 × 10²¹ V/m² that passed our other checks, our DFT code's and VASP's sizes differed by over a quarter at 17 of 48 sites of Ni and 12 of 44 of Ir, against 4% of all others.", "At Y1, Y2, Ni1, Ni2, Ni3, Ni4 and Ni5, a coarser mesh of k-points may change the gradient by up to a quarter, or by 0.04 × 10²¹ V/m² where it is small.", "Where the asymmetry is near 1, Vzz's sign and axis say little."]}, "run_times": {"this_property": ["Our DFT code, r²SCAN single point with electric field gradients, 2 runs (19 atoms, spin-polarised): 3.6 min (400 k-points) and 8.6 min (832 k-points) on 16 vCPUs (Intel Xeon).", "Our DFT code, r²SCAN single point (19 atoms, 400 k-points, spin-polarised): 3.2 min on 16 vCPUs (Intel Xeon).", "Together these used 4.1 vCPU-hours."]}}